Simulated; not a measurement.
{"formula": "Ca2Cu4Al5", "space_group": "Fmmm", "property": "electric field gradients and quadrupole couplings", "method": {"name": "r²SCAN", "program": "dft", "known_error": "In our tests on 74 crystals, 83 quadrupole couplings of various elements lay typically 10% from the measured ones, and within 25% four times in five, though small ones can be far off."}, "notes": ["The gradients are for atoms at rest. Vzz is the tensor's principal value of largest size. A coupling is the size of eQVzz/h, for the isotope's tabulated quadrupole moment Q (Stone, IAEA, INDC(NDS)-0833, 2021). A site's number counts its element's sites in the structure's order."], "caution": "Some of these results are doubtful; see the notes after them.", "values": {"sites": {"Ca": {"Vzz_1e21_V_per_m2": 2.25, "asymmetry": 0.01, "isotope": "43Ca", "quadrupole_coupling_size_MHz": 2.22, "highest_NQR_line_MHz": 0.475}, "Cu": {"Vzz_1e21_V_per_m2": -1.86, "asymmetry": 0.56, "Vzz_axis": "at 32° to its shortest bond (to Al)", "isotope": "63Cu", "quadrupole_coupling_size_MHz": 9.91, "highest_NQR_line_MHz": 5.21}, "Al1": {"Vzz_1e21_V_per_m2": -1.98, "asymmetry": 0.47, "isotope": "27Al", "quadrupole_coupling_size_MHz": 7.02, "highest_NQR_line_MHz": 2.03}, "Al2": {"Vzz_1e21_V_per_m2": -0.81, "asymmetry": 0.76, "isotope": "27Al", "quadrupole_coupling_size_MHz": 2.89, "highest_NQR_line_MHz": 0.795}, "Al3": {"Vzz_1e21_V_per_m2": 2.44, "asymmetry": 0.62, "isotope": "27Al", "quadrupole_coupling_size_MHz": 8.66, "highest_NQR_line_MHz": 2.44}}}, "structure": {"cell": {"a": 5.309, "b": 9.347, "c": 15.757}, "sites": [["Ca", "8i", 0, 0, 0.3682], ["Cu", "16m", 0, 0.1615, 0.1285], ["Al", "4a", 0, 0, 0], ["Al", "8e", 0.25, 0.25, 0], ["Al", "8f", 0.25, 0.25, 0.25]], "relaxed_in": "r²SCAN", "starting_structure": "a calculated one from the Alexandria database"}, "ground_state": {"method": "r²SCAN", "program": "dft", "energy_above_hull_meV_per_atom": 84, "magnetic_order": "none"}, "notes_on_the_results": {"notes": ["By Löwdin's projections, Cu's d orbitals hold 9.72 electrons, and dxy + dx²−y² − (dxz + dyz)/2 − dz² is +0.05, with z along the axis of Vzz. These counts move charge from anions to cations, so they compare only between sites with like neighbours, and to about 0.03 electron. A positive imbalance makes Vzz more positive, but uneven p orbitals, which aren't counted, often outweigh it.", "At Ca, Al1, Al2 and Al3, a coarser mesh of k-points may change the gradient by up to a quarter, or by 0.04 × 10²¹ V/m² where it is small."]}, "run_times": {"this_property": ["r²SCAN single point with electric field gradients (11 atoms, 1,029 k-points): 11 s on 16 vCPUs (AMD EPYC).", "r²SCAN single point with electric field gradients (11 atoms, 480 k-points): 23 s on 4 vCPUs (AMD EPYC).", "r²SCAN single point (11 atoms, 480 k-points): 27 s on 4 vCPUs (AMD EPYC).", "Together these used 6.3 vCPU-minutes."]}}